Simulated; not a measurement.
{"series": "on α-cristobalite SiO₂(101) with 4.9 single silanols per nm²: first Hf(NEtMe)₄ binds at O–H and loses NEtMe as HNEtMe; and in this step the radical R replaces the grafted group's NEtMe, which leaves as a radical", "what_changes": "the radical R", "about": "These values are gathered from the members' own records, and the series may have further members that aren't given here. A pair of members is compared in the methods that have both. The methods disagree on it if two put it in opposite orders, each by more than any stated margin, and it's otherwise too close to tell if one is within that margin. Signs are counted likewise. A percentage is null where the mean size is within the margin. Agreement between methods doesn't show that they're right.", "quantities": [{"quantity": "the reaction energy, in eV", "methods_and_checks": ["Plane-wave PAW DFT on slabs in the DFT code, with no zero-point terms. A learned potential proposed the structures, r²SCAN+rVV10 converged them, and any other method is a single point on those. This sort of step hasn't been checked against measurements. Where 17 of our saddles' energies from the gas were set against experiments, mostly for small molecules on silicon and metals, r²SCAN+rVV10 was off by 0.38 eV on average (70% of their mean size), and too low in 16. On the same structures the error was 0.30 eV (55%) in rev-vdW-DF2, 0.28 eV (51%) in RPBE. RPBE has no dispersion term, so can put a state that dispersion binds, as it does a large adsorbed molecule, far too high. The methods' agreement is therefore also counted without it."], "members": [{"member": "O", "note": "In RPBE another of its products lies lower.", "r²SCAN+rVV10": -2.58, "HSE06-D3(BJ)": -2.16, "rev-vdW-DF2": -2.78, "RPBE": -3.45}, {"member": "OH", "r²SCAN+rVV10": -1.75, "HSE06-D3(BJ)": -1.65, "rev-vdW-DF2": -1.79, "RPBE": -2.37, "ωB97M-V": -1.61}], "agreement": {"margin": 0.03, "all methods but RPBE": {"on_each_member's_sign": {"agree": 2, "disagree": 0}, "on_each_pair's_order": {"agree": 1, "disagree": 0}}, "all methods": {"on_each_member's_sign": {"agree": 2, "disagree": 0}, "on_each_pair's_order": {"agree": 1, "disagree": 0}}, "HSE06-D3(BJ) against r²SCAN+rVV10": {"on_each_member's_sign": {"agree": 2, "disagree": 0}, "on_each_pair's_order": {"agree": 1, "disagree": 0}, "mean_difference": 0.26, "mean_absolute_difference_as_percent_of_the_mean_size": 12.0, "mean_absolute_difference_in_changes_between_members_as_percent_of_their_mean_size": 38.6}, "rev-vdW-DF2 against r²SCAN+rVV10": {"on_each_member's_sign": {"agree": 2, "disagree": 0}, "on_each_pair's_order": {"agree": 1, "disagree": 0}, "mean_difference": -0.12, "mean_absolute_difference_as_percent_of_the_mean_size": 5.5, "mean_absolute_difference_in_changes_between_members_as_percent_of_their_mean_size": 19.3}, "RPBE against r²SCAN+rVV10": {"on_each_member's_sign": {"agree": 2, "disagree": 0}, "on_each_pair's_order": {"agree": 1, "disagree": 0}, "mean_difference": -0.745, "mean_absolute_difference_as_percent_of_the_mean_size": 34.4, "mean_absolute_difference_in_changes_between_members_as_percent_of_their_mean_size": 30.1}}}]}